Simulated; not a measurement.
{"formula": "HfAs2O7", "space_group": "P2_1/c", "property": "refractive index and optical absorption", "method": {"name": "r²SCAN by independent particles, moved to HSE06's gap, without excitons, local fields, phonons or spin–orbit coupling", "program": "dft", "known_error": "In our tests on 54 crystals with direct gaps over 1.2 eV, it missed the refractive index measured below the gap by 3% on average, while Abbe numbers were about a quarter too high, and absorption near the edge was often only half the measured."}, "notes": ["The onsets share the error of HSE06's gap. In our tests on 19 crystals other than halides to which it gave over 6 eV, HSE06 missed the measured gap, mostly an edge of absorption, by 0.65 eV on average, and was usually too narrow.", "The remaining notes are on the crystal's structure and ground state.", "The gap in r²SCAN is typically 20 to 30% too narrow, by our tests."], "structure": {"cell": {"a": 5.423, "b": 13.27, "c": 10.186, "beta": 121.48}, "sites": [["Hf", "4e", 0.1314, 0.1531, 0.345], ["As", "4e", 0.2828, 0.6865, 0.5653], ["As", "4e", 0.3901, 0.0204, 0.69], ["O", "4e", 0.0191, 0.6768, 0.3828], ["O", "4e", 0.1395, 0.5282, 0.2186], ["O", "4e", 0.1822, 0.7457, 0.1666], ["O", "4e", 0.2676, 0.1197, 0.5729], ["O", "4e", 0.3294, 0.5623, 0.6314], ["O", "4e", 0.4036, 0.2233, 0.9112], ["O", "4e", 0.4621, 0.0665, 0.3649]], "relaxed_in": "r²SCAN", "starting_structure": "a guess, made by putting other elements into another crystal's structure, and relaxing or resizing it with learned potentials"}, "values": {"refractive_index_at_long_wavelengths": 1.69, "electronic_permittivity": 2.86, "refractive_index_at_589_nm": 1.71, "refractive_index_at_589_nm_by_polarisation": {"along b": 1.7, "nearly perpendicular to the ab plane": 1.71, "at 4° from a": 1.72}, "birefringence_at_long_wavelengths": 0.019, "birefringence_at_589_nm": 0.02, "abbe_number": 50, "onset_of_direct_absorption_at_1_per_μm_eV": 6.65, "onset_above_band_gap_eV": 0.4, "onset_of_direct_absorption_at_10_per_μm_eV": 7.0, "direct_absorption_at_589_nm_per_μm": 0, "efficiency_of_an_ideal_solar_cell_0.5_μm_thick_by_direct_absorption_percent": 0.0}, "ground_state": {"method": "r²SCAN", "program": "dft", "energy_above_hull_meV_per_atom": 0, "magnetic_order": "none"}, "notes_on_the_results": {"notes": ["Every transition is moved up by 1.26 eV, which makes the least direct gap 6.25 eV, as in HSE06. That is also its band gap.", "The transition across r²SCAN's least direct gap, at Γ, is forbidden or nearly so: its Kane energy 2|p|²/m is under 0.01 eV. The first transition at that point whose mean Kane energy is 1 eV or more lies 0.51 eV higher.", "Direct absorption that is under 1 per μm, but can still matter in a thick piece, begins at the least direct gap of 6.25 eV.", "Some polarisation reaches 1 per μm at 6.59 eV, and at 6.71 eV all of them do, a spread of 0.12 eV. The first polarisation lies at 15° from c and the last along b, 90° apart.", "Up to 13 eV, the mean ε₂, smoothed by 0.1 eV, has peaks of 4.0 at 8.6 eV and 3.0 at 11.3 eV."]}, "run_times": {"this_property": ["HSE06 single point with band energies (40 atoms, 12 k-points, bands at 6 k-points): 36 s on 32 vCPUs (AMD EPYC).", "r²SCAN single point with independent-particle optics (40 atoms, 36 k-points, 18-point k-mesh for the optics, 345 bands, k·p interpolation between the k-points): 76 s on 16 vCPUs (AMD EPYC).", "r²SCAN single point with independent-particle optics (40 atoms, 36 k-points, 1 k-point for the optics, 99 empty bands): 35 s on 16 vCPUs (AMD EPYC).", "Together these used 49 vCPU-minutes."]}}